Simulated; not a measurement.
{"formula": "C14H10CuN2O8", "space_group": "P-1", "property": "magnetic ground state among collinear orders", "method": {"name": "r²SCAN+rVV10", "program": "dft", "known_error": "On insulators without a U in our tests, it told rightly whether a magnet has a net moment or is an antiferromagnet in 124 of 135, missed measured ordered moments by 0.4 μB on average, and gave an order to 9 of 22 that really have none. Its competing phases and elements may have used any of our builds. Put on one zero, their energies agreed within 0.13 meV per atom in nine of ten, but about one magnetic run in fifty ended in another state."}, "notes": ["The moments are spins alone, and a site's is that within a sphere whose radius is about 0.4 of its atom's shortest bond.", "A label such as O1 counts that element's sites, in the structure's order.", "r²SCAN binds monovalent Cu in oxides too weakly against divalent Cu and the metal, by about 0.1 eV for each Cu atom in our test against measurement. So it makes Cu₂O unstable against CuO and Cu, though the real one is stable.", "Without a U, the gap in r²SCAN+rVV10 of a compound with moments on an open d shell can be several times too narrow."], "caution": "Some of these results are doubtful; see the notes after them.", "values": {"magnetic_order": "ferromagnetic", "kind_of_order_is_decided_in_this_method": false, "net_moment_μB_per_formula_unit": 1.0, "magnetisation_T": 0.037, "site_moments_μB": {"Cu": 0.67, "O1": 0.06, "O3": 0.06}, "list_of_orders": [{"order": "spins opposed in all of the Cu–Cu pairs at 3.59 Å, none at 9.89 Å and all at 10.11 Å", "energy_meV_per_magnetic_atom": -0.1}, {"order": "spins opposed in all of the Cu–Cu pairs at 3.59 Å, none at 9.89 Å and none at 10.11 Å", "energy_meV_per_magnetic_atom": -0.1}, {"order": "spins opposed in all of the Cu–Cu pairs at 3.59 Å, all at 9.89 Å and all at 10.11 Å", "energy_meV_per_magnetic_atom": -0.1}, {"order": "spins opposed in all of the Cu–Cu pairs at 3.59 Å, all at 9.89 Å and none at 10.11 Å", "energy_meV_per_magnetic_atom": -0.1}, {"order": "parallel spins", "energy_meV_per_magnetic_atom": 0}]}, "structure": {"cell": {"a": 3.586, "b": 9.893, "c": 10.113, "alpha": 114.38, "beta": 99.92, "gamma": 95.54}, "sites": [["N", "2i", 0.0404, 0.365, 0.6662], ["H", "2i", 0.0022, 0.6208, 0.1275], ["H", "2i", 0.0828, 0.3429, 0.4574], ["H", "2i", 0.2092, 0.4728, 0.713], ["H", "2i", 0.3009, 0.9167, 0.6713], ["H", "2i", 0.3852, 0.878, 0.2341], ["Cu", "1a", 0, 0, 0], ["C", "2i", 0.0358, 0.7128, 0.4826], ["C", "2i", 0.0791, 0.6925, 0.2463], ["C", "2i", 0.2489, 0.8575, 0.5511], ["C", "2i", 0.2921, 0.837, 0.3093], ["C", "2i", 0.3414, 0.2803, 0.2024], ["C", "2i", 0.3843, 0.9225, 0.4647], ["C", "2i", 0.4661, 0.2575, 0.0567], ["O", "2i", 0.1182, 0.167, 0.1952], ["O", "2i", 0.3255, 0.6388, 0.9471], ["O", "2i", 0.3416, 0.1243, 0.9485], ["O", "2i", 0.461, 0.4013, 0.3151]], "relaxed_in": "r²SCAN+rVV10", "starting_structure": "a measured one from the Crystallography Open Database"}, "ground_state": {"method": "r²SCAN+rVV10", "program": "dft", "energy_above_hull_meV_per_atom": 193}, "notes_on_the_results": {"notes": ["By their coarse meshes of k-points, the list's energies can be several meV off.", "The lowest orders that were compared lie within 1 meV per magnetic atom of each other, so in this method the crystal would order only below about 10 K, if at all, unless other pairs of spins couple more strongly.", "The magnetic order is undecided, since the lowest states are too close to rank with confidence. One of them has opposed spins and no net moment, and the values are for another.", "No state is clearly lower than this one, of those found from ten collinear starts. The list's distances and energies, per Cu, are from rougher runs with fewer k-points, on the structure relaxed from parallel spins. With the full k-points, and relaxed only where that promised a gain, the best other state lies 0.1 meV per Cu lower. That is so slight that parallel spins are shown by convention. The list leaves out further states, from −0.1 up."]}}